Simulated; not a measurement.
{"formula": "TaFe2", "space_group": "P6_3/mmc", "property": "magnetic order and moments", "units": {"net spin moment": "μB per formula unit", "spin moment of Ta": "μB", "spin moment of Fe": "μB"}, "notes": ["An atom's calculated moment is the spin within a sphere whose radius is about 0.4 of its shortest bond. That isn't what is measured: in an ionic crystal it leaves out part of the ion's spin, a tenth in one test. So no difference from a measured moment is worked out.", "A ground state's magnetic order is among collinear orders.", "A ground state's net spin moment is of the spins alone.", "A ground state's spin moment of Ta is of the spin within an atomic sphere.", "A ground state's spin moment of Fe is of the spin within an atomic sphere.", "A hybrid's magnetic order is among a few collinear orders from r²SCAN's search.", "The starting structure is a calculated one from the Materials Project, with 12 atoms in the primitive cell.", "Each ground state has the lowest of a few collinear magnetic orders, which needn't be the real crystal's.", "A method without structure_from relaxed the crystal itself. Its time sums all of its runs on this crystal, with any search of magnetic orders. A method with structure_from starts from that ground state, whose runs its time leaves out, and so does one with relaxed_again_from, which then relaxes the crystal by its own method. Runs on elements and free atoms, which many crystals share, are mostly left out too. Machines differ, so like runs' times can differ severalfold. K-points are counted before symmetry."], "calculated": {"the local density approximation": [{"method": "LDA", "program": "our DFT code", "qualified_as": {"magnetic order": "its energy against the other sort of order wasn't established"}, "values": {"magnetic order": "ferrimagnetic", "net spin moment": 0.27, "spin moment of Ta": 0.04, "spin moment of Fe": 0.31}, "vCPU_hours": 12, "longest_run": "Our DFT code, LDA single point (12 atoms, 320 k-points, spin-polarised, light settings): 5.4 min on 4 vCPUs (AMD EPYC)"}], "GGAs": [{"method": "AM05", "program": "VASP 6.6.1", "qualified_as": {"magnetic order": "undecided"}, "values": {"magnetic order": "ferrimagnetic", "net spin moment": 0.4, "spin moment of Ta": 0.07, "spin moment of Fe": 0.67}}, {"method": "BLYP", "program": "our DFT code", "qualified_as": {"magnetic order": "undecided"}, "values": {"magnetic order": "ferrimagnetic", "net spin moment": 0.85, "spin moment of Ta": 0.11, "spin moment of Fe": 1.59}, "vCPU_hours": 10, "longest_run": "Our DFT code, BLYP single point (12 atoms, 320 k-points, spin-polarised, light settings): 6.0 min on 16 vCPUs (Intel Xeon)"}, {"method": "PBE", "program": "our DFT code", "qualified_as": {"magnetic order": "undecided"}, "values": {"magnetic order": "ferrimagnetic", "net spin moment": 0.77, "spin moment of Ta": 0.11, "spin moment of Fe": 1.52}, "vCPU_hours": 18, "longest_run": "Our DFT code, PBE single point (12 atoms, 320 k-points, spin-polarised, light settings): 9.2 min on 16 vCPUs (Intel Xeon)"}, {"method": "PBEsol", "program": "our DFT code", "qualified_as": {"magnetic order": "undecided"}, "values": {"magnetic order": "ferrimagnetic", "net spin moment": 0.41, "spin moment of Ta": 0.08, "spin moment of Fe": 0.82}, "vCPU_hours": 12, "longest_run": "Our DFT code, PBEsol single point, with its SCF unconverged (12 atoms, 320 k-points, spin-polarised, light settings): 5.0 min on 4 vCPUs (AMD EPYC)"}, {"method": "PBEsol", "program": "VASP 6.6.1", "qualified_as": {"magnetic order": "undecided"}, "values": {"magnetic order": "ferrimagnetic", "net spin moment": 0.41, "spin moment of Ta": 0.07, "spin moment of Fe": 0.81}}, {"method": "revPBE", "program": "our DFT code", "qualified_as": {"magnetic order": "undecided"}, "values": {"magnetic order": "ferrimagnetic", "net spin moment": 0.93, "spin moment of Ta": 0.13, "spin moment of Fe": 1.68}, "vCPU_hours": 17, "longest_run": "Our DFT code, revPBE single point (24 atoms, 160 k-points, spin-polarised, light settings): 7.0 min on 16 vCPUs (Intel Xeon)"}, {"method": "RPBE", "program": "our DFT code", "qualified_as": {"magnetic order": "undecided"}, "values": {"magnetic order": "ferrimagnetic", "net spin moment": 0.98, "spin moment of Ta": 0.14, "spin moment of Fe": 1.74}, "vCPU_hours": 22, "longest_run": "Our DFT code, RPBE relaxation (12 atoms, 320 k-points, spin-polarised, 7 steps): 12 min on 16 vCPUs (Intel Xeon)"}], "GGAs with dispersion forces": [{"method": "BEEF-vdW", "program": "VASP 6.6.1", "qualified_as": {"magnetic order": "undecided"}, "caution": "Some of these results are doubtful; see the notes after them.", "values": {"magnetic order": "ferrimagnetic", "net spin moment": 1.06, "spin moment of Ta": 0.13, "spin moment of Fe": 1.84}, "notes_on_the_results": {"notes": ["By our own fit to the orders' energies, the couplings compete. So a non-collinear order, which this search leaves out, may be lower."]}}, {"method": "optB86b-vdW", "program": "VASP 6.6.1", "qualified_as": {"magnetic order": "undecided"}, "values": {"magnetic order": "ferrimagnetic", "net spin moment": 0.44, "spin moment of Ta": 0.08, "spin moment of Fe": 1.06}}, {"method": "optB88-vdW", "program": "VASP 6.6.1", "qualified_as": {"magnetic order": "undecided"}, "values": {"magnetic order": "ferrimagnetic", "net spin moment": 0.45, "spin moment of Ta": 0.09, "spin moment of Fe": 1.14}}, {"method": "PBE+D3", "program": "our DFT code", "qualified_as": {"magnetic order": "undecided"}, "values": {"magnetic order": "ferrimagnetic", "net spin moment": 0.44, "spin moment of Ta": 0.08, "spin moment of Fe": 1.13}, "vCPU_hours": 15, "longest_run": "Our DFT code, PBE+D3 single point (24 atoms, 160 k-points, spin-polarised, light settings): 7.9 min on 16 vCPUs (Intel Xeon)"}, {"method": "rev-vdW-DF2", "program": "VASP 6.6.1", "qualified_as": {"magnetic order": "undecided"}, "values": {"magnetic order": "ferrimagnetic", "net spin moment": 0.44, "spin moment of Ta": 0.08, "spin moment of Fe": 1.0}}, {"method": "revPBE+D3", "program": "our DFT code", "qualified_as": {"magnetic order": "undecided"}, "caution": "Some of these results are doubtful; see the notes after them.", "values": {"magnetic order": "ferrimagnetic", "net spin moment": 0.44, "spin moment of Ta": 0.09, "spin moment of Fe": 1.2}, "vCPU_hours": 13, "longest_run": "Our DFT code, revPBE+D3 single point (12 atoms, 320 k-points, spin-polarised, light settings): 6.1 min on 16 vCPUs (Intel Xeon)", "notes_on_the_results": {"notes": ["The order that is lowest in the list has no final run to set against this one, so the pattern of the opposed spins is in doubt."]}}, {"method": "rVV10", "program": "VASP 6.6.1", "qualified_as": {"magnetic order": "undecided"}, "values": {"magnetic order": "ferrimagnetic", "net spin moment": 0.45, "spin moment of Ta": 0.07, "spin moment of Fe": 1.26}}, {"method": "vdW-DF-cx", "program": "VASP 6.6.1", "qualified_as": {"magnetic order": "undecided"}, "values": {"magnetic order": "ferrimagnetic", "net spin moment": 0.43, "spin moment of Ta": 0.08, "spin moment of Fe": 0.93}}, {"method": "vdW-DF3-opt2", "program": "VASP 6.6.1", "qualified_as": {"magnetic order": "undecided"}, "values": {"magnetic order": "ferrimagnetic", "net spin moment": 0.43, "spin moment of Ta": 0.08, "spin moment of Fe": 0.96}}], "meta-GGAs": [{"method": "LAK", "program": "VASP 6.6.1", "values": {"magnetic order": "ferromagnetic", "net spin moment": 4.76, "spin moment of Ta": 0.35, "spin moment of Fe": 2.85}}, {"method": "MS2", "program": "VASP 6.6.1", "notes": ["In our tests on magnetic metals, MS2's runs in VASP on one structure settled in states up to 0.17 eV per atom apart."], "values": {"magnetic order": "ferromagnetic", "net spin moment": 2.69, "spin moment of Ta": 0.25, "spin moment of Fe": 1.68}}, {"method": "revTPSS", "program": "VASP 6.6.1", "qualified_as": {"magnetic order": "undecided"}, "values": {"magnetic order": "ferrimagnetic", "net spin moment": 0.87, "spin moment of Ta": 0.11, "spin moment of Fe": 1.57}}, {"method": "r²SCAN", "program": "our DFT code", "notes": ["In our tests r²SCAN made most magnetic metals' net moments too large, a few by over half. A weak moment can be several times too large, and even a large one may not be real."], "values": {"magnetic order": "ferromagnetic", "net spin moment": 4.31, "spin moment of Ta": 0.27, "spin moment of Fe": 2.55}, "vCPU_hours": 0.8, "H100_GPU_hours": 0.0038, "longest_run": "Our DFT code, r²SCAN single point (24 atoms, 160 k-points, spin-polarised, light settings): 2.5 min on 4 vCPUs (Intel Xeon 6975P-C)"}, {"method": "r²SCAN", "program": "VASP 6.6.1", "notes": ["In our tests r²SCAN made most magnetic metals' net moments too large, a few by over half. A weak moment can be several times too large, and even a large one may not be real."], "values": {"magnetic order": "ferromagnetic", "net spin moment": 4.29, "spin moment of Ta": 0.27, "spin moment of Fe": 2.54}}, {"method": "r²SCAN", "program": "ABINIT 10.8.3", "notes": ["In our tests r²SCAN made most magnetic metals' net moments too large, a few by over half. A weak moment can be several times too large, and even a large one may not be real."], "values": {"magnetic order": "ferromagnetic", "net spin moment": 4.31, "spin moment of Ta": 0.27, "spin moment of Fe": 2.55}}, {"method": "r²SCAN+D3", "program": "our DFT code", "notes": ["In our tests, without D3, r²SCAN made most magnetic metals' net moments too large, a few by over half. A weak moment can be several times too large, and even a large one may not be real."], "values": {"magnetic order": "ferromagnetic", "net spin moment": 4.25, "spin moment of Ta": 0.26, "spin moment of Fe": 2.51}, "vCPU_hours": 1.5, "longest_run": "Our DFT code, r²SCAN+D3 single point (24 atoms, 160 k-points, spin-polarised, light settings): 61 s on 16 vCPUs (Intel Xeon)"}, {"method": "r²SCAN+D4", "program": "our DFT code", "notes": ["In our tests, without D4, r²SCAN made most magnetic metals' net moments too large, a few by over half. A weak moment can be several times too large, and even a large one may not be real."], "values": {"magnetic order": "ferromagnetic", "net spin moment": 4.28, "spin moment of Ta": 0.26, "spin moment of Fe": 2.53}, "vCPU_hours": 1.5, "longest_run": "Our DFT code, r²SCAN+D4 single point (12 atoms, 320 k-points, spin-polarised, light settings): 54 s on 16 vCPUs (Intel Xeon)"}, {"method": "r²SCAN+rVV10", "program": "our DFT code", "notes": ["In our tests, without rVV10, r²SCAN made most magnetic metals' net moments too large, a few by over half. A weak moment can be several times too large, and even a large one may not be real."], "values": {"magnetic order": "ferromagnetic", "net spin moment": 4.26, "spin moment of Ta": 0.26, "spin moment of Fe": 2.52}, "vCPU_hours": 1.4, "longest_run": "Our DFT code, r²SCAN+rVV10 relaxation (12 atoms, 320 k-points, spin-polarised, 6 steps): 37 s on 16 vCPUs (Intel Xeon)"}], "hybrid functionals": [{"method": "B3LYP", "program": "our DFT code", "notes": ["In a magnetic alloy or element, B3LYP has several states of the d orbitals, and one of lower symmetry may lie below this one. In our tests in HSE06 one did in four of eight such metals, by 0.04 to 0.21 eV per atom. Opposed spins can themselves lower the symmetry and reach such a state, so the difference between the two orders may be off by as much."], "values": {"magnetic order": "ferromagnetic", "net spin moment": 4.76, "spin moment of Ta": 0.42, "spin moment of Fe": 2.88}, "vCPU_hours": 117, "H100_GPU_hours": 0.0038, "longest_run": "Our DFT code, B3LYP relaxation (24 atoms, 72 k-points, spin-polarised, 6 steps): 2.0 h on 32 vCPUs (AMD EPYC)"}, {"method": "HSE06", "program": "our DFT code", "notes": ["In a magnetic alloy or element, HSE06 has several states of the d orbitals, and one of lower symmetry may lie below this one. In our tests in HSE06 one did in four of eight such metals, by 0.04 to 0.21 eV per atom. Opposed spins can themselves lower the symmetry and reach such a state, so the difference between the two orders may be off by as much."], "values": {"magnetic order": "ferrimagnetic", "net spin moment": 4.88, "spin moment of Ta": 0.54, "spin moment of Fe": 3.04}, "vCPU_hours": 66, "H100_GPU_hours": 0.0038, "longest_run": "Our DFT code, HSE06 relaxation (24 atoms, 72 k-points, spin-polarised, 6 steps): 58 min on 32 vCPUs (AMD EPYC)"}, {"method": "HSE06+D3", "program": "our DFT code", "notes": ["In a magnetic alloy or element, HSE06+D3 has several states of the d orbitals, and one of lower symmetry may lie below this one. In our tests in HSE06 one did in four of eight such metals, by 0.04 to 0.21 eV per atom. Opposed spins can themselves lower the symmetry and reach such a state, so the difference between the two orders may be off by as much."], "values": {"magnetic order": "ferromagnetic", "net spin moment": 4.86, "spin moment of Ta": 0.5, "spin moment of Fe": 2.98}, "vCPU_hours": 14, "longest_run": "Our DFT code, HSE06+D3 relaxation (12 atoms, 100 k-points, spin-polarised, 7 steps): 18 min on 16 vCPUs (AMD EPYC)"}, {"method": "HSEsol", "program": "our DFT code", "notes": ["In a magnetic alloy or element, HSEsol has several states of the d orbitals, and one of lower symmetry may lie below this one. In our tests in HSE06 one did in four of eight such metals, by 0.04 to 0.21 eV per atom. Opposed spins can themselves lower the symmetry and reach such a state, so the difference between the two orders may be off by as much."], "values": {"magnetic order": "ferromagnetic", "net spin moment": 4.84, "spin moment of Ta": 0.48, "spin moment of Fe": 2.96}, "vCPU_hours": 51, "H100_GPU_hours": 0.0038, "longest_run": "Our DFT code, HSEsol relaxation (24 atoms, 72 k-points, spin-polarised, 6 steps): 44 min on 32 vCPUs (AMD EPYC)"}, {"method": "PBE0", "program": "our DFT code", "notes": ["In a magnetic alloy or element, PBE0 has several states of the d orbitals, and one of lower symmetry may lie below this one. In our tests in HSE06 one did in four of eight such metals, by 0.04 to 0.21 eV per atom. Opposed spins can themselves lower the symmetry and reach such a state, so the difference between the two orders may be off by as much."], "values": {"magnetic order": "ferrimagnetic", "net spin moment": 4.91, "spin moment of Ta": 0.53, "spin moment of Fe": 3.04}, "vCPU_hours": 136, "H100_GPU_hours": 0.0038, "longest_run": "Our DFT code, PBE0 relaxation (24 atoms, 72 k-points, spin-polarised, 8 steps): 2.5 h on 32 vCPUs (Intel Xeon)"}, {"method": "r²SCAN0", "program": "our DFT code", "notes": ["In a magnetic alloy or element, r²SCAN0 has several states of the d orbitals, and one of lower symmetry may lie below this one. In our tests in HSE06 one did in four of eight such metals, by 0.04 to 0.21 eV per atom. Opposed spins can themselves lower the symmetry and reach such a state, so the difference between the two orders may be off by as much."], "values": {"magnetic order": "ferrimagnetic", "net spin moment": 4.98, "spin moment of Ta": 0.62, "spin moment of Fe": 3.2}, "vCPU_hours": 186, "H100_GPU_hours": 0.0038, "longest_run": "Our DFT code, r²SCAN0 relaxation (24 atoms, 72 k-points, spin-polarised, 12 steps): 3.7 h on 32 vCPUs (AMD EPYC)"}, {"method": "r²SCANh", "program": "our DFT code", "notes": ["In a magnetic alloy or element, r²SCANh has several states of the d orbitals, and one of lower symmetry may lie below this one. In our tests in HSE06 one did in four of eight such metals, by 0.04 to 0.21 eV per atom. Opposed spins can themselves lower the symmetry and reach such a state, so the difference between the two orders may be off by as much."], "values": {"magnetic order": "ferromagnetic", "net spin moment": 4.78, "spin moment of Ta": 0.4, "spin moment of Fe": 2.88}, "vCPU_hours": 109, "H100_GPU_hours": 0.0038, "longest_run": "Our DFT code, r²SCANh relaxation (24 atoms, 72 k-points, spin-polarised, 7 steps): 2.1 h on 32 vCPUs (Intel Xeon)"}]}, "without_a_value": [{"methods": ["SCAN in VASP"], "why": "Our set-up doesn't run it."}, {"methods": ["vdW-DF2 in VASP", "PBE in VASP", "OFR2 in VASP"], "why": "It gave no result. The electrons settled in another state when the bands were calculated."}, {"methods": ["PBE+U in our DFT code"], "why": "Our set-up doesn't run it: PBE+U's Hubbard U and elements' energies were fitted to oxides, and don't hold in an alloy."}, {"methods": ["r²SCAN-L in VASP"], "why": "It gave no result. The electrons did not reach self-consistency."}]}